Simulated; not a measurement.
{"formula": "Sc8Te3", "space_group": "C2/m", "property": "surface energy and work function", "of": {"face": "(1 0 0)", "terminations": ["Te (out of ScTe2), with Te at 0.64 Å, Sc at 0.94 Å, ScTe at 1.38 Å, 2 Sc at 1.68 Å, Te at 1.83 Å, Sc at 2.23 Å, Sc at 2.92 Å, Sc at 3.02 Å, Sc at 3.38 Å, Sc at 3.48 Å, Sc at 4.17 Å, Te at 4.57 Å, 2 Sc at 4.72 Å, ScTe at 5.02 Å, Sc at 5.46 Å, Te at 5.76 Å, ScTe2 at 6.42 Å and Sc at 6.89 Å beneath it as cut", "ScTe (out of ScTe2), with Sc at 0.46 Å, Sc at 0.87 Å, Sc at 0.97 Å, Sc at 1.61 Å, Sc at 1.70 Å, Sc at 1.96 Å, Sc at 2.22 Å, ScTe at 2.64 Å, ScTe at 3.14 Å, Sc at 3.55 Å, Sc at 3.82 Å, Sc at 4.07 Å, Sc at 4.17 Å, Sc at 4.80 Å, Sc at 4.90 Å, Sc at 5.31 Å, ScTe2 at 5.78 Å and Te at 6.44 Å beneath it as cut"]}, "method": {"name": "r²SCAN on a slab", "program": "dft", "known_error": "In our r²SCAN tests on four faces of Fe and Ni, work functions were 0.25 to 1.0 eV too low, and Fe's mean surface energy matched measurement; other magnets' are untested."}, "notes": ["Those differ slightly, which adds to the error of any difference between the runs, and can by itself fail a check.", "The slab was started in the crystal's magnetic order, and no other was tried at the face.", "The surface stress is rough: in our test on one face of a metal, it went from 0.8 to 1.9 N/m with the mesh and the thickness.", "The cut shares one plane's atoms unevenly between the two sides, and a face that ends in a whole plane can have very different values.", "The cut breaks 17.3 Sc–Te (2.91 to 3.14 Å) and 12.7 Sc–Sc (3.32 to 3.80 Å) bonds per nm², for the two new faces together.", "The slab's two sides differ, so its energy and stress are their means, and any pair of numbers is in the order of the terminations.", "The slab is bare and stoichiometric. A learned potential (PET-OMat) chose its cut and starting positions, from which r²SCAN relaxed it, with its middle held. A reconstruction may have been missed, and no other thickness was tried.", "The values leave out spin–orbit coupling."], "caution": "The crystal's structure or ground state is in some doubt; see the notes after the results.", "values": {"mean_surface_energy_J_per_m2": 0.97, "work_function_eV": [3.83, 3.51], "mean_tensile_surface_stress_averaged_over_directions_N_per_m": 0.7, "outer_atoms_move_out_from_slab_middle_A": [{"Te": 0.09}, {"Sc": -0.2, "Te": 0.13}]}, "structure": {"cell": {"a": 29.044, "b": 3.86, "c": 22.417, "beta": 122.62}, "sites": [["Sc", "4i", 0.0073, 0, 0.4124], ["Sc", "4i", 0.0116, 0, 0.932], ["Sc", "4i", 0.0619, 0, 0.7846], ["Sc", "4i", 0.1509, 0, 0.69], ["Sc", "4i", 0.1676, 0, 0.348], ["Sc", "4i", 0.2017, 0, 0.9709], ["Sc", "4i", 0.2392, 0, 0.5424], ["Sc", "4i", 0.2773, 0, 0.8972], ["Sc", "4i", 0.288, 0, 0.3668], ["Sc", "4i", 0.3023, 0, 0.7453], ["Sc", "4i", 0.3282, 0, 0.1545], ["Sc", "4i", 0.3664, 0, 0.5627], ["Sc", "4i", 0.4077, 0, 0.0888], ["Sc", "4i", 0.426, 0, 0.9312], ["Sc", "4i", 0.4373, 0, 0.4466], ["Sc", "4i", 0.4602, 0, 0.785], ["Te", "4i", 0.0562, 0, 0.3267], ["Te", "4i", 0.1048, 0, 0.1868], ["Te", "4i", 0.1303, 0, 0.5377], ["Te", "4i", 0.1308, 0, 0.0301], ["Te", "4i", 0.2595, 0, 0.2207], ["Te", "4i", 0.4251, 0, 0.3069]], "relaxed_in": "r²SCAN", "starting_structure": "a calculated one from the Materials Project", "slab": {"atoms": 44, "thickness_A": 12.2, "surface_cell": {"a": 3.86, "b": 22.42, "gamma": 90.0}}}, "ground_state": {"method": "r²SCAN", "program": "dft", "energy_above_hull_meV_per_atom": 0, "magnetic_order": "ferrimagnetic", "kind_of_order_is_decided_in_this_method": false}, "notes_on_the_results": {"notes": ["Another cut of this face gives 1.01 J/m², as the mean of its two sides.", "The remaining notes are on the crystal's structure and ground state.", "The magnetic order is undecided, since the lowest states are too close to rank with confidence. DFT often gives a metal weak moments that the real one lacks, so this one's may not be real."]}, "run_times": {"this_property": ["The learned potential PET-OMat, first guess at the structure, which DFT may not use (44 atoms): 12 s on 4 vCPUs (Intel Xeon).", "The learned potential PET-OMat, screening and relaxations of candidate slabs, 3 runs (at most 96 atoms): from 2.1 min (1 face) to 7.5 min (10 faces) on 16 vCPUs, summing to 12 min.", "r²SCAN relaxation in a fixed cell, 5 runs (44 atoms, spin-polarised, cell with vacuum, 5 steps): from 9.5 min (20 k-points) to 21 min (30 k-points) on 16 vCPUs (AMD EPYC), summing to 63 min.", "r²SCAN relaxation in a fixed cell (88 atoms, 15 k-points, spin-polarised, cell with vacuum, 11 steps): 70 min on 32 vCPUs (AMD EPYC).", "r²SCAN single point, with its SCF unconverged (44 atoms, 56 k-points, spin-polarised, cell with vacuum): 3.1 h on 16 vCPUs (AMD EPYC).", "r²SCAN single point (44 atoms, 56 k-points, spin-polarised, cell with vacuum): 2.9 h on 32 vCPUs (Intel Xeon).", "r²SCAN single point, 7 runs (44 atoms, spin-polarised): from 8.9 min (42 k-points, cell with vacuum) to 20 min (224 k-points) on 16 vCPUs (AMD EPYC), summing to 95 min.", "r²SCAN single point, 2 runs (88 atoms, spin-polarised): 16 min (112 k-points) and 28 min (28 k-points, cell with vacuum) on 32 vCPUs.", "Together these used 248 vCPU-hours.", "These runs were for 6 cuts of its faces together."]}}